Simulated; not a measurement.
{"material": "LaTe on 6H-SiC(000-1)", "family": "contacts to silicon carbide", "design": {"semiconductor": "6H-SiC", "face": "(000-1)", "contact": "LaTe"}, "name": "LaTe on 6H-SiC(000-1)", "semiconductor": "6H-SiC", "semiconductor_face": "(000-1)", "contact": "LaTe", "contact_structure": "relaxed from COD 4344351", "contact_space_group": "Fm-3m", "spin": "none, so any magnetic order is left out", "terminating_element": null, "segregated_element": null, "method": "Periodic cells of alternating semiconductor and contact, each with two interfaces and its own orientation of the contact, which takes the strain. The learned potential PET-MAD chose each cell's endings and arrangement. Our DFT code then relaxed all but the semiconductor's middle in r²SCAN (PAW, 480 eV). A barrier joins r²SCAN's Fermi level to the bulk's HSE06 band edges through the electrostatic potential in that middle, with spin–orbit coupling in the valence edge. It is the named face's, and the interface energy is the mean of that face's and the opposite one's. The interface energy is against the bulk semiconductor and the strained contact, whose strain energy is the learned potential's, at the chemical potentials given, which are in the middle of any range that is left free, and against the pure element for any added atoms. That with no reservoir has each cell at the potentials that favour it least, of those that the two crystals allow. A relaxation has settled once its forces are under 0.12 eV/Å and the next step promises under 0.03 eV, or once they are under 0.35 eV/Å and two steps have gained under 0.03 eV.", "check_against_measurements": {"summary": "This method failed its comparison with measurements on such contacts. Against 8 published barriers of cleanly laid or reacted contacts on bare 6H-SiC, it was 0.39 eV off (root mean square), and 0.18 eV too high on average. Seven more, on oxygen-covered 3C-SiC, were 0.71 eV too low. Over all 15, the difference between two contacts was 0.51 eV off, which is worse than the 0.41 eV of predicting none, and had the right sign in only 12 of 23 pairs that differ by 0.2 eV or more. Most compounds, and interface energies, are unchecked. The calculated gaps are 0.11 to 0.14 eV under the measured ones in Hara's thesis (Kyoto University). So these values are this method's, and aren't known to be a real contact's.", "properties": {}}, "notes": ["on this polar face the barrier is rough, as the potential's slope in the semiconductor's middle is followed in a straight line to the face", "every interface is clean and at 0 K; the search lets the outer 3 to 4 Å of each crystal mix, which for a reactive metal can take up most or all of the contact, as that may be only 11 Å thick", "the search is short and can miss the lowest arrangement, and the barriers have no image lowering or band bending", "the k-mesh is shifted to leave out the zone's centre, so states at a band's very edge aren't sampled; a negative barrier means that the Fermi level lies in the band, and its size is rough", "VASP supplied the band edges' small steps from the k-mesh to the true extrema, and the spin–orbit shift", "the search could add or remove outer atoms, so the element that meets the contact needn't be the one that usually ends this face"], "caution": "Some of these results are doubtful; see the notes after them.", "electron_barrier_eV": 2.38, "hole_barrier_eV": 0.53, "hse06_band_gap_eV": 2.91, "interface_energy_J_per_m2": 1.9, "interface_energy_with_no_reservoir_J_per_m2": 2.7, "values_are": "means over the cells", "cells_without_a_result": 0, "barrier_standard_error_eV": 0.19, "barrier_standard_error_is": "from the 0.27 eV by which such a contact's cells usually scatter", "chemical_potentials_against_the_elements_eV": {"Si": -0.36, "C": -0.36, "La": -1.84, "Te": -1.84}, "cells": [{"contact_face": "(111)", "contact_strains_percent": [0.5, 0.5], "area_angstrom2": 73.8, "formula": "C81La20Si82Te16", "electron_barrier_eV": 2.24, "hole_barrier_eV": 0.66, "interface_energy_J_per_m2": 1.8, "rough_electron_barrier_at_the_opposite_face_eV": 0.96, "k_mesh": [4, 4, 1], "largest_force_eV_per_angstrom": 0.222, "relaxation_settled": true, "thickest_mixed_layer_angstrom": 0.0, "contact_atoms": 36, "contact_atoms_over_3.6_angstrom_from_the_semiconductors": 28, "structure_from_the_learned_potential": {"lattice_angstrom": [[9.23, 0.0, 0.0], [4.615, 7.993, 0.0], [-4.889, -2.322, 40.374]], "species": ["Te", "Te", "Te", "Te", "La", "La", "La", "La", "Si", "Si", "Si", "Si", "Si", "Si", "Si", "Si", "Si", "Si", "C", "C", "C", "C", "C", "C", "C", "C", "C", "Si", "Si", "Si", "Si", "Si", "Si", "Si", "Si", "Si", "C", "C", "C", "C", "C", "C", "C", "C", "C", "Si", "Si", "Si", "Si", "Si", "Si", "Si", "Si", "Si", "C", "C", "C", "C", "C", "C", "C", "C", "C", "Si", "Si", "Si", "Si", "Si", "Si", "Si", "Si", "Si", "C", "C", "C", "C", "C", "C", "C", "C", "C", "Si", "Si", "Si", "Si", "Si", "Si", "Si", "Si", "Si", "C", "C", "C", "C", "C", "C", "C", "C", "C", "Si", "Si", "Si", "Si", "Si", "Si", "Si", "Si", "Si", "C", "C", "C", "C", "C", "C", "C", "C", "C", "Si", "Si", "Si", "Si", "Si", "Si", "Si", "Si", "Si", "C", "C", "C", "C", "C", "C", "C", "C", "C", "Si", "Si", "Si", "Si", "Si", "Si", "Si", "Si", "Si", "C", "C", "C", "C", "C", "C", "C", "C", "C", "Si", "Si", "Si", "Si", "Si", "Si", "Si", "Si", "Si", "C", "C", "C", "C", "C", "C", "C", "C", "C", "La", "La", "La", "La", "Te", "Te", "Te", "Te", "La", "La", "La", "La", "Te", "Te", "Te", "Te", "La", "La", "La", "La", "Te", "Te", "Te", "Te", "La", "La", "La", "La"], "cartesian_positions_angstrom": [[7.909, 4.951, -15.074], [1.197, 0.946, -14.984], [5.544, 0.981, -14.916], [3.368, 5.005, -14.764], [5.769, 3.599, -13.007], [9.958, 3.522, -13.001], [8.017, 0.181, -12.974], [8.022, 7.341, -12.941], [10.615, 6.229, -12.104], [7.704, 4.463, -10.524], [6.164, 1.753, -10.496], [9.267, 1.748, -10.471], [3.066, 1.794, -10.472], [6.094, 7.127, -10.445], [4.58, 4.465, -10.432], [10.798, 4.511, -10.252], [12.252, 7.032, -10.237], [9.284, 7.096, -10.219], [6.163, 3.556, -9.88], [9.236, 3.563, -9.856], [7.696, 0.867, -9.834], [7.677, 6.231, -9.827], [4.625, 0.909, -9.789], [1.55, 0.892, -9.764], [3.08, 3.558, -9.752], [4.605, 6.209, -9.73], [10.76, 6.213, -9.536], [6.154, 3.556, -7.938], [9.229, 3.554, -7.904], [7.694, 0.884, -7.893], [1.542, 0.891, -7.884], [7.68, 6.222, -7.89], [4.616, 0.902, -7.878], [3.08, 3.553, -7.86], [4.615, 6.214, -7.847], [10.766, 6.216, -7.711], [7.69, 2.666, -7.302], [6.158, 5.321, -7.275], [4.626, 2.673, -7.272], [10.762, 2.669, -7.265], [7.696, 7.996, -7.263], [0.0, 0.005, -7.26], [9.2, 5.316, -7.234], [6.155, 0.027, -7.227], [3.092, 5.318, -7.207], [0.002, 0.004, -5.354], [1.536, 2.666, -5.356], [3.087, 5.322, -5.324], [3.078, 0.001, -5.356], [4.623, 2.668, -5.359], [6.157, 5.325, -5.36], [6.155, 0.016, -5.334], [7.691, 2.665, -5.371], [9.215, 5.322, -5.337], [7.696, 0.894, -4.724], [9.226, 3.548, -4.726], [10.765, 6.218, -4.725], [1.54, 0.89, -4.729], [3.079, 3.544, -4.721], [4.622, 6.219, -4.722], [4.612, 0.893, -4.723], [6.158, 3.552, -4.731], [7.687, 6.219, -4.722], [7.692, 0.888, -2.831], [9.23, 3.553, -2.831], [10.768, 6.217, -2.831], [1.538, 0.888, -2.831], [3.077, 3.553, -2.831], [4.615, 6.217, -2.831], [4.615, 0.888, -2.831], [6.153, 3.553, -2.831], [7.692, 6.217, -2.831], [6.153, 1.776, -2.204], [7.692, 4.441, -2.204], [9.23, 7.105, -2.204], [9.23, 1.776, -2.204], [10.768, 4.441, -2.204], [12.307, 7.105, -2.204], [3.077, 1.776, -2.204], [4.615, 4.441, -2.204], [6.153, 7.105, -2.204], [6.153, 1.776, -0.317], [7.692, 4.441, -0.317], [9.23, 7.105, -0.317], [9.23, 1.776, -0.317], [10.768, 4.441, -0.317], [12.307, 7.105, -0.317], [3.077, 1.776, -0.317], [4.615, 4.441, -0.317], [6.153, 7.105, -0.317], [0.0, 0.0, 0.307], [1.538, 2.664, 0.307], [3.077, 5.329, 0.307], [3.077, 0.0, 0.307], [4.615, 2.664, 0.307], [6.153, 5.329, 0.307], [6.153, 0.0, 0.307], [7.692, 2.664, 0.307], [9.23, 5.329, 0.307], [0.0, 0.0, 2.2], [1.538, 2.664, 2.2], [3.077, 5.329, 2.2], [3.077, 0.0, 2.2], [4.615, 2.664, 2.2], [6.153, 5.329, 2.2], [6.153, 0.0, 2.2], [7.692, 2.664, 2.2], [9.23, 5.329, 2.2], [6.153, 1.776, 2.831], [7.692, 4.441, 2.831], [9.23, 7.105, 2.831], [9.23, 1.776, 2.831], [10.768, 4.441, 2.831], [12.307, 7.105, 2.831], [3.077, 1.776, 2.831], [4.615, 4.441, 2.831], [6.153, 7.105, 2.831], [6.159, 1.777, 4.725], [7.692, 4.432, 4.725], [9.233, 7.101, 4.722], [9.225, 1.778, 4.725], [10.767, 4.438, 4.728], [12.306, 7.105, 4.728], [3.076, 1.778, 4.722], [4.616, 4.438, 4.728], [6.15, 7.101, 4.722], [7.692, 0.885, 5.357], [9.23, 3.551, 5.357], [10.771, 6.213, 5.352], [1.534, 0.888, 5.334], [3.077, 3.553, 5.352], [4.612, 6.213, 5.352], [4.619, 0.888, 5.334], [6.152, 3.551, 5.357], [7.692, 6.21, 5.334], [7.691, 6.2, 7.218], [1.527, 0.891, 7.219], [4.626, 0.891, 7.219], [4.61, 6.211, 7.252], [10.772, 6.211, 7.251], [3.077, 3.554, 7.252], [7.691, 0.888, 7.264], [6.156, 3.548, 7.264], [9.227, 3.547, 7.264], [3.076, -0.004, 7.775], [9.232, 5.336, 7.858], [6.151, 5.337, 7.859], [1.549, 2.656, 7.859], [4.604, 2.657, 7.859], [7.691, 2.661, 7.865], [10.759, 7.982, 7.859], [4.623, 7.982, 7.86], [12.306, 5.325, 7.895], [7.694, 7.99, 9.621], [9.208, 5.363, 9.77], [6.175, 5.363, 9.77], [10.725, 7.991, 9.771], [0.042, -0.002, 9.771], [4.594, 2.623, 9.772], [1.558, 2.624, 9.771], [7.691, 2.662, 9.803], [12.307, 5.326, 9.833], [6.143, 3.555, 10.327], [7.691, 0.875, 10.327], [9.238, 3.554, 10.325], [7.691, 6.253, 10.408], [4.581, 0.865, 10.41], [1.572, 0.865, 10.41], [4.612, 6.213, 10.484], [10.772, 6.212, 10.482], [3.076, 3.554, 10.482], [5.064, 4.182, 12.322], [10.321, 4.183, 12.318], [12.305, 7.621, 12.322], [3.062, 0.005, 12.355], [7.692, 2.662, 14.142], [9.955, 6.685, 14.47], [5.414, 6.683, 14.489], [3.074, 2.617, 14.48], [12.274, 5.314, 16.398], [9.903, 1.403, 16.327], [7.707, 5.218, 16.323], [5.476, 1.38, 16.324], [5.392, 4.004, 18.097], [3.069, -0.002, 18.067], [9.981, 3.992, 18.172], [7.696, -0.01, 18.108], [10.047, 6.681, 19.939], [7.626, 2.614, 19.939], [5.326, 6.62, 19.926], [3.127, 2.716, 19.917], [12.303, 5.322, 21.852], [10.059, 1.32, 21.725], [7.678, 5.327, 21.705], [5.323, 1.318, 21.818], [3.041, -0.12, 23.608], [5.476, 3.989, 23.607], [7.732, 0.113, 23.54], [9.878, 3.958, 23.54]]}, "structure_relaxed_in_r2scan": {"lattice_angstrom": [[9.23, 0.0, 0.0], [4.615, 7.993, 0.0], [-5.025, -2.407, 40.701]], "species": ["Te", "Te", "Te", "Te", "La", "La", "La", "La", "Si", "Si", "Si", "Si", "Si", "Si", "Si", "Si", "Si", "Si", "C", "C", "C", "C", "C", "C", "C", "C", "C", "Si", "Si", "Si", "Si", "Si", "Si", "Si", "Si", "Si", "C", "C", "C", "C", "C", "C", "C", "C", "C", "Si", "Si", "Si", "Si", "Si", "Si", "Si", "Si", "Si", "C", "C", "C", "C", "C", "C", "C", "C", "C", "Si", "Si", "Si", "Si", "Si", "Si", "Si", "Si", "Si", "C", "C", "C", "C", "C", "C", "C", "C", "C", "Si", "Si", "Si", "Si", "Si", "Si", "Si", "Si", "Si", "C", "C", "C", "C", "C", "C", "C", "C", "C", "Si", "Si", "Si", "Si", "Si", "Si", "Si", "Si", "Si", "C", "C", "C", "C", "C", "C", "C", "C", "C", "Si", "Si", "Si", "Si", "Si", "Si", "Si", "Si", "Si", "C", "C", "C", "C", "C", "C", "C", "C", "C", "Si", "Si", "Si", "Si", "Si", "Si", "Si", "Si", "Si", "C", "C", "C", "C", "C", "C", "C", "C", "C", "Si", "Si", "Si", "Si", "Si", "Si", "Si", "Si", "Si", "C", "C", "C", "C", "C", "C", "C", "C", "C", "La", "La", "La", "La", "Te", "Te", "Te", "Te", "La", "La", "La", "La", "Te", "Te", "Te", "Te", "La", "La", "La", "La", "Te", "Te", "Te", "Te", "La", "La", "La", "La"], "cartesian_positions_angstrom": [[8.027, 5.106, -14.988], [1.242, 1.02, -15.055], [5.724, 1.098, -15.015], [3.485, 5.052, -14.917], [5.866, 3.675, -12.942], [10.02, 3.505, -12.942], [8.104, 0.229, -12.917], [8.179, 7.686, -12.935], [10.668, 6.261, -12.073], [7.714, 4.446, -10.52], [6.163, 1.742, -10.518], [9.262, 1.754, -10.473], [3.038, 1.787, -10.515], [6.113, 7.122, -10.519], [4.56, 4.466, -10.467], [10.8, 4.522, -10.235], [12.244, 7.022, -10.228], [9.281, 7.07, -10.22], [6.15, 3.546, -9.877], [9.246, 3.562, -9.837], [7.693, 0.854, -9.838], [7.682, 6.202, -9.806], [4.621, 0.893, -9.804], [1.53, 0.883, -9.757], [3.07, 3.554, -9.756], [4.604, 6.212, -9.757], [10.758, 6.214, -9.49], [6.154, 3.55, -7.956], [9.232, 3.551, -7.893], [7.694, 0.876, -7.893], [1.545, 0.881, -7.89], [7.676, 6.216, -7.891], [4.603, 0.894, -7.89], [3.072, 3.546, -7.866], [4.613, 6.215, -7.865], [10.767, 6.213, -7.685], [7.689, 2.658, -7.301], [6.149, 5.314, -7.277], [4.624, 2.669, -7.282], [10.758, 2.659, -7.258], [7.693, 7.985, -7.252], [-0.001, 0.001, -7.255], [9.199, 5.315, -7.224], [6.147, 0.026, -7.224], [3.095, 5.312, -7.2], [-0.004, -0.0, -5.355], [1.537, 2.66, -5.358], [3.088, 5.32, -5.324], [3.078, 0.0, -5.354], [4.614, 2.663, -5.368], [6.155, 5.32, -5.364], [6.152, 0.016, -5.336], [7.689, 2.666, -5.37], [9.208, 5.316, -5.336], [7.693, 0.895, -4.726], [9.229, 3.543, -4.725], [10.761, 6.215, -4.727], [1.536, 0.885, -4.729], [3.076, 3.545, -4.721], [4.623, 6.216, -4.723], [4.613, 0.892, -4.722], [6.149, 3.546, -4.736], [7.684, 6.219, -4.723], [7.692, 0.888, -2.831], [9.23, 3.553, -2.831], [10.768, 6.217, -2.831], [1.538, 0.888, -2.831], [3.077, 3.553, -2.831], [4.615, 6.217, -2.831], [4.615, 0.888, -2.831], [6.153, 3.553, -2.831], [7.692, 6.217, -2.831], [6.153, 1.776, -2.204], [7.692, 4.441, -2.204], [9.23, 7.105, -2.204], [9.23, 1.776, -2.204], [10.768, 4.441, -2.204], [12.307, 7.105, -2.204], [3.077, 1.776, -2.204], [4.615, 4.441, -2.204], [6.153, 7.105, -2.204], [6.153, 1.776, -0.317], [7.692, 4.441, -0.317], [9.23, 7.105, -0.317], [9.23, 1.776, -0.317], [10.768, 4.441, -0.317], [12.307, 7.105, -0.317], [3.077, 1.776, -0.317], [4.615, 4.441, -0.317], [6.153, 7.105, -0.317], [0.0, 0.0, 0.307], [1.538, 2.664, 0.307], [3.077, 5.329, 0.307], [3.077, 0.0, 0.307], [4.615, 2.664, 0.307], [6.153, 5.329, 0.307], [6.153, 0.0, 0.307], [7.692, 2.664, 0.307], [9.23, 5.329, 0.307], [0.0, 0.0, 2.2], [1.538, 2.664, 2.2], [3.077, 5.329, 2.2], [3.077, 0.0, 2.2], [4.615, 2.664, 2.2], [6.153, 5.329, 2.2], [6.153, 0.0, 2.2], [7.692, 2.664, 2.2], [9.23, 5.329, 2.2], [6.153, 1.776, 2.831], [7.692, 4.441, 2.831], [9.23, 7.105, 2.831], [9.23, 1.776, 2.831], [10.768, 4.441, 2.831], [12.307, 7.105, 2.831], [3.077, 1.776, 2.831], [4.615, 4.441, 2.831], [6.153, 7.105, 2.831], [6.158, 1.779, 4.725], [7.69, 4.434, 4.725], [9.231, 7.104, 4.723], [9.224, 1.778, 4.725], [10.767, 4.439, 4.727], [12.307, 7.106, 4.727], [3.076, 1.778, 4.722], [4.616, 4.44, 4.727], [6.15, 7.104, 4.722], [7.691, 0.886, 5.355], [9.23, 3.552, 5.354], [10.769, 6.216, 5.346], [1.533, 0.89, 5.337], [3.076, 3.553, 5.348], [4.613, 6.215, 5.349], [4.619, 0.891, 5.337], [6.151, 3.552, 5.356], [7.69, 6.21, 5.336], [7.692, 6.204, 7.221], [1.525, 0.894, 7.222], [4.625, 0.892, 7.222], [4.61, 6.213, 7.245], [10.769, 6.215, 7.244], [3.076, 3.556, 7.245], [7.691, 0.89, 7.26], [6.154, 3.55, 7.261], [9.226, 3.549, 7.26], [3.074, -0.001, 7.783], [9.233, 5.336, 7.861], [6.148, 5.338, 7.861], [1.548, 2.663, 7.861], [4.603, 2.661, 7.861], [7.69, 2.664, 7.868], [10.762, 7.984, 7.861], [4.619, 7.982, 7.861], [12.303, 5.329, 7.88], [7.688, 7.991, 9.628], [9.199, 5.372, 9.769], [6.182, 5.373, 9.769], [10.713, 7.996, 9.769], [0.053, 0.002, 9.768], [4.59, 2.615, 9.77], [1.56, 2.615, 9.769], [7.69, 2.663, 9.801], [12.305, 5.327, 9.803], [6.152, 3.552, 10.338], [7.691, 0.886, 10.337], [9.228, 3.551, 10.337], [7.691, 6.254, 10.401], [4.58, 0.868, 10.4], [1.57, 0.869, 10.4], [4.607, 6.212, 10.487], [10.773, 6.212, 10.487], [3.076, 3.558, 10.488], [5.032, 4.203, 12.255], [10.354, 4.202, 12.253], [12.309, 7.583, 12.253], [3.08, 0.004, 12.344], [7.685, 2.654, 14.342], [9.974, 6.668, 14.582], [5.41, 6.679, 14.582], [3.072, 2.64, 14.582], [12.308, 5.325, 16.491], [9.923, 1.37, 16.43], [7.682, 5.239, 16.427], [5.446, 1.37, 16.419], [5.374, 3.983, 18.275], [3.076, -0.005, 18.212], [9.996, 4.0, 18.27], [7.68, 0.001, 18.286], [9.979, 6.634, 20.125], [7.702, 2.687, 20.093], [5.379, 6.641, 20.103], [3.047, 2.67, 20.106], [12.293, 5.317, 22.007], [10.001, 1.299, 21.961], [7.654, 5.33, 22.016], [5.357, 1.331, 21.973], [3.066, 0.019, 23.897], [5.357, 3.97, 23.871], [7.688, 0.027, 23.791], [9.961, 3.938, 23.792]]}}, {"contact_face": "(111)", "contact_strains_percent": [2.3, 2.3], "area_angstrom2": 57.4, "formula": "C63La15Si63Te12", "electron_barrier_eV": 2.52, "hole_barrier_eV": 0.39, "interface_energy_J_per_m2": 1.99, "rough_electron_barrier_at_the_opposite_face_eV": 1.35, "k_mesh": [4, 4, 1], "largest_force_eV_per_angstrom": 0.119, "relaxation_settled": true, "thickest_mixed_layer_angstrom": 0.0, "contact_atoms": 27, "contact_atoms_over_3.6_angstrom_from_the_semiconductors": 21, "structure_from_the_learned_potential": {"lattice_angstrom": [[6.153, 5.329, 0.0], [-7.692, 2.664, 0.0], [-2.592, -0.87, 39.957]], "species": ["Te", "Te", "Te", "La", "La", "La", "Si", "Si", "Si", "Si", "Si", "Si", "Si", "C", "C", "C", "C", "C", "C", "C", "Si", "Si", "Si", "Si", "Si", "Si", "Si", "C", "C", "C", "C", "C", "C", "C", "Si", "Si", "Si", "Si", "Si", "Si", "Si", "C", "C", "C", "C", "C", "C", "C", "Si", "Si", "Si", "Si", "Si", "Si", "Si", "C", "C", "C", "C", "C", "C", "C", "Si", "Si", "Si", "Si", "Si", "Si", "Si", "C", "C", "C", "C", "C", "C", "C", "Si", "Si", "Si", "Si", "Si", "Si", "Si", "C", "C", "C", "C", "C", "C", "C", "Si", "Si", "Si", "Si", "Si", "Si", "Si", "C", "C", "C", "C", "C", "C", "C", "Si", "Si", "Si", "Si", "Si", "Si", "Si", "C", "C", "C", "C", "C", "C", "C", "Si", "Si", "Si", "Si", "Si", "Si", "Si", "C", "C", "C", "C", "C", "C", "C", "La", "La", "La", "Te", "Te", "Te", "La", "La", "La", "Te", "Te", "Te", "La", "La", "La", "Te", "Te", "Te", "La", "La", "La"], "cartesian_positions_angstrom": [[-2.481, 2.756, -14.762], [2.127, 3.351, -14.776], [-1.19, 7.081, -14.728], [3.831, 5.441, -12.92], [-5.144, 3.248, -12.92], [-0.258, 4.497, -12.934], [-0.002, 1.776, -10.535], [-3.142, 1.809, -10.409], [0.002, 7.03, -10.407], [1.596, 4.482, -10.41], [-4.593, 4.502, -10.349], [4.658, 4.399, -10.344], [-1.6, 4.435, -10.349], [0.016, 3.56, -9.858], [-6.158, 3.534, -9.86], [-1.554, 0.906, -9.854], [-3.104, 3.552, -9.707], [3.087, 3.582, -9.71], [-1.523, 6.199, -9.701], [1.537, 6.218, -9.7], [0.003, 3.556, -7.914], [-1.541, 0.894, -7.912], [-6.154, 3.551, -7.915], [1.538, 6.219, -7.837], [-3.089, 3.554, -7.84], [3.082, 3.567, -7.84], [-1.531, 6.208, -7.836], [-0.002, 0.01, -7.276], [1.533, 2.661, -7.277], [-1.531, 2.665, -7.275], [-4.631, 2.669, -7.242], [3.088, 5.343, -7.242], [0.006, 5.315, -7.241], [-3.077, 5.33, -7.23], [-4.622, 2.668, -5.346], [-3.076, 5.33, -5.34], [-1.532, 2.664, -5.362], [0.003, 5.322, -5.345], [0.0, 0.007, -5.362], [1.535, 2.662, -5.363], [3.084, 5.335, -5.346], [-6.157, 3.555, -4.722], [3.073, 3.553, -4.724], [-3.074, 3.549, -4.724], [-1.535, 6.221, -4.724], [-1.534, 0.892, -4.722], [0.002, 3.548, -4.722], [1.539, 6.218, -4.722], [-6.153, 3.553, -2.831], [3.077, 3.553, -2.831], [-3.077, 3.553, -2.831], [-1.538, 6.217, -2.831], [-1.538, 0.888, -2.831], [0.0, 3.553, -2.831], [1.538, 6.217, -2.831], [0.0, 1.776, -2.204], [1.538, 4.441, -2.204], [-4.615, 4.441, -2.204], [4.615, 4.441, -2.204], [-3.077, 1.776, -2.204], [-1.538, 4.441, -2.204], [0.0, 7.105, -2.204], [0.0, 1.776, -0.317], [1.538, 4.441, -0.317], [-4.615, 4.441, -0.317], [4.615, 4.441, -0.317], [-3.077, 1.776, -0.317], [-1.538, 4.441, -0.317], [0.0, 7.105, -0.317], [-4.615, 2.664, 0.307], [-3.077, 5.329, 0.307], [-1.538, 2.664, 0.307], [0.0, 5.329, 0.307], [0.0, 0.0, 0.307], [1.538, 2.664, 0.307], [3.077, 5.329, 0.307], [-4.615, 2.664, 2.2], [-3.077, 5.329, 2.2], [-1.538, 2.664, 2.2], [0.0, 5.329, 2.2], [0.0, 0.0, 2.2], [1.538, 2.664, 2.2], [3.077, 5.329, 2.2], [0.0, 1.776, 2.831], [1.538, 4.441, 2.831], [-4.615, 4.441, 2.831], [4.615, 4.441, 2.831], [-3.077, 1.776, 2.831], [-1.538, 4.441, 2.831], [0.0, 7.105, 2.831], [0.003, 1.771, 4.727], [1.539, 4.438, 4.724], [-4.614, 4.433, 4.726], [4.617, 4.442, 4.727], [-3.072, 1.778, 4.726], [-1.543, 4.44, 4.726], [-0.004, 7.102, 4.727], [-6.15, 3.545, 5.354], [3.08, 3.546, 5.339], [-3.077, 3.551, 5.358], [-1.544, 6.213, 5.355], [-1.536, 0.891, 5.354], [-0.005, 3.55, 5.339], [1.541, 6.219, 5.339], [3.084, 3.534, 7.228], [-0.017, 3.549, 7.229], [1.546, 6.228, 7.229], [-1.527, 0.895, 7.261], [-6.15, 3.534, 7.261], [-3.076, 3.549, 7.266], [-1.552, 6.218, 7.261], [1.529, 2.668, 7.812], [3.074, 5.313, 7.811], [0.011, 5.329, 7.813], [-0.001, -0.004, 7.86], [-1.546, 2.675, 7.891], [-3.085, 5.312, 7.891], [-4.599, 2.661, 7.89], [1.492, 2.701, 9.689], [3.066, 5.264, 9.687], [0.058, 5.348, 9.691], [-7.692, 2.661, 9.8], [-3.081, 5.324, 9.842], [-4.61, 2.66, 9.841], [-1.541, 2.664, 9.842], [-6.168, 3.579, 10.331], [-1.558, 0.857, 10.334], [-1.505, 6.212, 10.336], [1.563, 6.192, 10.409], [0.006, 3.58, 10.408], [3.045, 3.542, 10.413], [-3.076, 3.551, 10.585], [-0.986, 5.012, 12.333], [3.3, 6.289, 12.337], [2.268, 1.964, 12.339], [0.882, 7.136, 14.399], [-0.482, 2.502, 14.401], [-3.499, 6.3, 14.406], [-3.059, 3.543, 16.276], [-1.552, 7.954, 16.385], [1.493, 4.443, 16.281], [3.524, 6.214, 18.016], [-1.035, 5.261, 18.071], [-5.607, 4.46, 17.987], [-3.62, 6.233, 19.816], [-0.494, 2.546, 19.8], [0.981, 7.145, 19.806], [-3.034, 3.546, 21.586], [-1.562, 7.92, 21.662], [1.454, 4.456, 21.588], [3.536, 6.184, 23.318], [-1.066, 5.293, 23.446], [-5.629, 4.442, 23.267]]}, "structure_relaxed_in_r2scan": {"lattice_angstrom": [[6.153, 5.329, 0.0], [-7.692, 2.664, 0.0], [-2.632, -0.832, 40.354]], "species": ["Te", "Te", "Te", "La", "La", "La", "Si", "Si", "Si", "Si", "Si", "Si", "Si", "C", "C", "C", "C", "C", "C", "C", "Si", "Si", "Si", "Si", "Si", "Si", "Si", "C", "C", "C", "C", "C", "C", "C", "Si", "Si", "Si", "Si", "Si", "Si", "Si", "C", "C", "C", "C", "C", "C", "C", "Si", "Si", "Si", "Si", "Si", "Si", "Si", "C", "C", "C", "C", "C", "C", "C", "Si", "Si", "Si", "Si", "Si", "Si", "Si", "C", "C", "C", "C", "C", "C", "C", "Si", "Si", "Si", "Si", "Si", "Si", "Si", "C", "C", "C", "C", "C", "C", "C", "Si", "Si", "Si", "Si", "Si", "Si", "Si", "C", "C", "C", "C", "C", "C", "C", "Si", "Si", "Si", "Si", "Si", "Si", "Si", "C", "C", "C", "C", "C", "C", "C", "Si", "Si", "Si", "Si", "Si", "Si", "Si", "C", "C", "C", "C", "C", "C", "C", "La", "La", "La", "Te", "Te", "Te", "La", "La", "La", "Te", "Te", "Te", "La", "La", "La", "Te", "Te", "Te", "La", "La", "La"], "cartesian_positions_angstrom": [[-2.446, 2.714, -14.86], [2.138, 3.354, -14.853], [-1.128, 7.075, -14.843], [3.828, 5.445, -12.798], [-5.1, 3.208, -12.794], [-0.21, 4.52, -12.808], [0.004, 1.777, -10.572], [-3.157, 1.805, -10.418], [0.014, 7.004, -10.419], [1.615, 4.507, -10.422], [-4.598, 4.533, -10.335], [4.69, 4.378, -10.318], [-1.632, 4.416, -10.357], [0.017, 3.567, -9.874], [-6.15, 3.53, -9.867], [-1.55, 0.894, -9.864], [-3.122, 3.548, -9.706], [3.095, 3.596, -9.7], [-1.511, 6.176, -9.693], [1.542, 6.219, -9.665], [0.006, 3.56, -7.929], [-1.545, 0.892, -7.919], [-6.15, 3.543, -7.922], [1.538, 6.217, -7.822], [-3.094, 3.55, -7.836], [3.08, 3.57, -7.83], [-1.526, 6.206, -7.829], [-0.002, 0.009, -7.279], [1.531, 2.658, -7.282], [-1.53, 2.664, -7.283], [-4.631, 2.668, -7.233], [3.09, 5.342, -7.231], [0.004, 5.311, -7.23], [-3.077, 5.329, -7.226], [-4.624, 2.669, -5.344], [-3.076, 5.327, -5.339], [-1.532, 2.661, -5.365], [0.002, 5.319, -5.342], [0.001, 0.008, -5.363], [1.534, 2.661, -5.364], [3.084, 5.335, -5.342], [-6.157, 3.556, -4.724], [3.073, 3.552, -4.726], [-3.074, 3.547, -4.726], [-1.536, 6.223, -4.727], [-1.534, 0.891, -4.725], [0.001, 3.546, -4.725], [1.538, 6.218, -4.72], [-6.153, 3.553, -2.831], [3.077, 3.553, -2.831], [-3.077, 3.553, -2.831], [-1.538, 6.217, -2.831], [-1.538, 0.888, -2.831], [0.0, 3.553, -2.831], [1.538, 6.217, -2.831], [0.0, 1.776, -2.204], [1.538, 4.441, -2.204], [-4.615, 4.441, -2.204], [4.615, 4.441, -2.204], [-3.077, 1.776, -2.204], [-1.538, 4.441, -2.204], [0.0, 7.105, -2.204], [0.0, 1.776, -0.317], [1.538, 4.441, -0.317], [-4.615, 4.441, -0.317], [4.615, 4.441, -0.317], [-3.077, 1.776, -0.317], [-1.538, 4.441, -0.317], [0.0, 7.105, -0.317], [-4.615, 2.664, 0.307], [-3.077, 5.329, 0.307], [-1.538, 2.664, 0.307], [0.0, 5.329, 0.307], [0.0, 0.0, 0.307], [1.538, 2.664, 0.307], [3.077, 5.329, 0.307], [-4.615, 2.664, 2.2], [-3.077, 5.329, 2.2], [-1.538, 2.664, 2.2], [0.0, 5.329, 2.2], [0.0, 0.0, 2.2], [1.538, 2.664, 2.2], [3.077, 5.329, 2.2], [0.0, 1.776, 2.831], [1.538, 4.441, 2.831], [-4.615, 4.441, 2.831], [4.615, 4.441, 2.831], [-3.077, 1.776, 2.831], [-1.538, 4.441, 2.831], [0.0, 7.105, 2.831], [0.001, 1.775, 4.725], [1.538, 4.439, 4.724], [-4.615, 4.434, 4.724], [4.62, 4.443, 4.726], [-3.075, 1.778, 4.726], [-1.542, 4.442, 4.726], [-0.002, 7.103, 4.726], [-6.152, 3.548, 5.353], [3.082, 3.548, 5.339], [-3.076, 3.553, 5.356], [-1.54, 6.215, 5.359], [-1.536, 0.893, 5.354], [-0.005, 3.552, 5.346], [1.538, 6.218, 5.346], [3.085, 3.537, 7.222], [-0.014, 3.558, 7.236], [1.54, 6.227, 7.236], [-1.521, 0.893, 7.254], [-6.154, 3.538, 7.256], [-3.08, 3.55, 7.258], [-1.541, 6.222, 7.266], [1.535, 2.671, 7.822], [3.08, 5.317, 7.808], [0.008, 5.327, 7.853], [0.001, -0.002, 7.878], [-1.546, 2.678, 7.894], [-3.081, 5.316, 7.892], [-4.602, 2.665, 7.887], [1.49, 2.705, 9.686], [3.058, 5.27, 9.666], [0.062, 5.351, 9.747], [-7.697, 2.656, 9.822], [-3.111, 5.353, 9.815], [-4.61, 2.652, 9.822], [-1.54, 2.633, 9.825], [-6.164, 3.57, 10.338], [-1.561, 0.852, 10.363], [-1.52, 6.213, 10.377], [1.574, 6.2, 10.4], [0.006, 3.549, 10.434], [3.034, 3.56, 10.431], [-3.089, 3.556, 10.578], [-1.362, 4.707, 12.187], [3.221, 6.149, 12.301], [2.189, 1.927, 12.306], [0.925, 7.119, 14.58], [-0.51, 2.514, 14.604], [-3.578, 6.22, 14.61], [-3.106, 3.486, 16.443], [-1.55, 7.938, 16.506], [1.497, 4.413, 16.437], [3.544, 6.177, 18.22], [-1.051, 5.258, 18.248], [-5.649, 4.429, 18.215], [-3.624, 6.206, 20.046], [-0.526, 2.585, 20.042], [0.999, 7.113, 20.033], [-3.077, 3.552, 21.86], [-1.562, 7.944, 21.888], [1.476, 4.453, 21.854], [3.554, 6.216, 23.64], [-1.059, 5.315, 23.707], [-5.669, 4.452, 23.595]]}}], "notes_on_the_results": {"notes": ["at hole barriers under 0.48 eV the Fermi level is inside r²SCAN's own valence band, whose holes may hold the barrier up", "the search could add or remove atoms at the chemical potentials given, as if from a reservoir, and the interface energy includes what that gained; had the two crystals been their only source, with pure elements left over, the same cells would give 2.70 J/m², or less if those elements reacted in turn"]}, "run_times": ["structure search with the learned potential PET-MAD, 2 runs (153 to 199 atoms): 576 to 728 s each on 16 vCPUs (AMD EPYC).", "r²SCAN relaxation in our DFT code, 2 runs (153 to 199 atoms): 255 to 377 s each on 16 vCPUs (Intel Xeon).", "r²SCAN single point in our DFT code (199 atoms): 980 s on 16 vCPUs (Intel Xeon).", "r²SCAN single point in our DFT code (153 atoms): 173 s on 16 vCPUs (Intel Xeon)."]}